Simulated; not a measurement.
{"reaction": "[Al(SiMe3)3]2 → 2 Al(SiMe3)3", "what": "Splitting the dimer of tris(trimethylsilyl)aluminium, in the gas", "ligands": {"SiMe3": "trimethylsilyl"}, "about": "Each species is calculated as one uncharged molecule in vacuum, in its lowest form found, whatever its form in a real solid, liquid or vapour. Molecules are chosen to fill series, and some have never been made.", "series": ["Splitting the dimer of M(SiMe3)3, in the gas", "Splitting the dimer of AlZ3, in the gas"], "method": {"program": "The DFT code, in Gaussian basis sets, with all electrons and scalar relativity (X2C).", "structures": "Shapes, conformers and spins were searched with the learned potential OrbMol-v2. The lowest few of each spin were then relaxed in PBE0-D3(BJ), which also gave the harmonic vibrations. That used x2c-TZVPPall on C and H, and the energies' basis on other atoms.", "energies": "Single points on those structures, each with a search for lower electronic states, in x2c-TZVPPall (quadruple zeta from K on) with added diffuse functions, and with no counterpoise correction. Open shells are unrestricted, and so is a singlet where that lowers it. Each species has the spin that is lowest in ωB97M-V, which is the main method. ωB97M(2) is a double hybrid.", "thermal_terms": "An ideal gas at 1 bar, of rigid rotors with PBE0-D3(BJ)'s unscaled harmonic vibrations. The entropy of modes under about 100 cm⁻¹ is damped by Grimme's formula. Only one conformer counts, so entropies and free energies of floppy molecules are rough. All the methods share these terms, and the spin–orbit shift.", "charges_and_bond_orders": "Intrinsic charges and spin populations come from the DFT code's own form of intrinsic atomic orbitals, and bond orders are Wiberg–Mayer indices in similar orbitals.", "spin_orbit_coupling": "Only degenerate radicals' first-order lowering is counted, from their PBE0 orbitals, or for a free atom from the DFT code's built-in PBE atom."}, "check_against_measurements": "This reaction counts as unchecked, as the check had too few cases like it. On 20 measured enthalpies of splitting dimers (halides of Li, Na, K, Al, Ga, In, Sn and Fe, and Al2Me6), ωB97M-V is off by a mean of 5 kJ/mol (3.1%), and passes the marks that were set beforehand.", "check_of_the_search": "Of 139 random reactions that were searched again, with 2.5 times the effort and other random starts, 0 of 263 species and 2 of 32 saddles came out over 4 kJ/mol lower. The largest fall in a barrier was 41 kJ/mol (13%). The reaction enthalpies moved by a mean of 0.1 kJ/mol (0.04%). That leaves out 1 whose repeat hadn't ended.", "products_less_reactants": {"enthalpy_at_298_K_kJ_per_mol": {"ωB97M-V": 134.4, "PBE0-D3(BJ)": 150.4, "r²SCAN-D4": 139.9, "ωB97M(2)": 118.6}, "agreement": "The 4 values agree on its sign. They span 32 kJ/mol, or 24% of ωB97M-V's.", "its_parts_kJ_per_mol": {"ωB97M-V electronic energy": 145.6, "spin–orbit shift": 0.0, "PBE0-D3(BJ) zero-point energy": -15.9, "heating to 298 K": 4.7}, "PBE0-D3(BJ)_entropy_at_298_K_J_per_mol_K": 310, "ωB97M-V_Gibbs_energy_at_1_bar_kJ_per_mol": {"298 K": 42, "500 K": -18, "700 K": -75}, "D3(BJ)_dispersion's_part_of_PBE0's_value_kJ_per_mol": 101.6}, "ceilings_on_the_rate": {"method": "A rough ceiling, as no path was searched: the equilibrium constant, times the rate at which the two products would rejoin if every collision of hard spheres 5 Å across did so, and at most kT/h. A barrier to rejoining, a change of spin or the need to line up makes the real rate lower, perhaps by powers of ten. It's the forward rate alone, in the high-pressure limit, so a small molecule at a reactor's pressure can be far slower, and a surface far faster. The rates aren't checked against measurements, and an error of 10 kJ/mol changes one 8-fold at 300 °C. The methods share their entropies, whose error can be tenfold too, and isn't in the spread.", "200 °C": {"log10_of_the_rate_per_s": {"ωB97M-V": 10.3, "PBE0-D3(BJ)": 8.6, "r²SCAN-D4": 9.7, "ωB97M(2)": 12.1}, "spread_across_methods_in_powers_of_ten": 3.5, "in_ωB97M-V": {"set_by": "the products' parting", "ΔH_kJ_per_mol": 132, "log10_of_the_prefactor_of_exp(−ΔH/RT)_per_s": 24.9}}, "300 °C": {"log10_of_the_rate_per_s": {"ωB97M-V": 12.7, "PBE0-D3(BJ)": 11.3, "r²SCAN-D4": 12.2, "ωB97M(2)": 13.1}, "spread_across_methods_in_powers_of_ten": 1.8, "at the cap that kT/h sets": ["ωB97M(2)"], "in_ωB97M-V": {"set_by": "the products' parting", "ΔH_kJ_per_mol": 131, "log10_of_the_prefactor_of_exp(−ΔH/RT)_per_s": 24.7}}, "400 °C": "In every method it's at the cap that kT/h sets, 10^13.1 per s, so the energies don't limit it."}, "species": [{"species": "[Al(SiMe3)3]2", "name": "tris(trimethylsilyl)aluminium dimer", "formula": "C18H54Al2Si6", "spin": "singlet", "starts_relaxed": {"by the learned potential": 72, "by DFT, until clearly higher": 1}, "in_PBE0-D3(BJ)": {"bonds_to_the_centre": [{"ligand": "SiMe3", "count": 4, "distances_Å": {"Al–Si": 2.49}, "bond_order": 0.9, "relaxed_force_constant_N_per_m": 116, "ligand's_intrinsic_charge_e": -0.04}, {"ligand": "SiMe3", "count": 2, "binds": "bridging", "distances_Å": {"Al–Si": [2.669, 2.669]}, "sum_of_those_bonds'_orders": 0.93, "ligand's_intrinsic_charge_e": 0.07}], "angles_degrees": {"Si–Al–Si": [100, 109, 113, 121]}, "distance_between_the_centres_Å": 2.608, "bond_order_between_the_centres": 0.56, "centre's_charge_e": {"intrinsic": 0.01, "Bader": 1.82}, "dipole_moment_D": 0.01, "highest_filled_level_eV": -5.84, "orbital_gap_eV": 4.47, "zero_point_energy_kJ_per_mol": 1769.7, "entropy_at_298_K_J_per_mol_K": 1132, "strongest_harmonic_infrared_bands_[cm⁻¹,km/mol]": [[853, 1216], [862, 317], [1277, 145], [3040, 249], [3118, 162]], "atoms_Å": "Al 0.000 0.000 0.000; C 0.700 2.034 2.874; Si 1.504 0.641 1.878; C 3.234 1.223 1.409; C 1.679 -0.760 3.139; H -0.317 1.776 3.175; H 0.662 2.977 2.328; H 1.283 2.198 3.786; H 3.820 0.428 0.947; H 3.769 1.561 2.301; H 3.199 2.055 0.703; H 0.704 -1.041 3.544; H 2.146 -1.661 2.743; H 2.291 -0.406 3.974; C -2.370 -0.992 2.509; Si -2.345 -0.121 0.830; C -3.582 -1.016 -0.275; C -3.037 1.599 1.212; H -3.371 -0.900 2.941; H -2.132 -2.053 2.439; H -1.667 -0.533 3.208; H -4.551 -1.082 0.226; H -3.252 -2.031 -0.504; H -3.729 -0.499 -1.224; H -4.041 1.487 1.634; H -3.113 2.253 0.344; H -2.423 2.107 1.959; C -2.054 1.974 -2.410; Si -0.264 1.915 -1.840; C 0.805 2.620 -3.227; C -0.069 3.153 -0.429; H -2.217 1.363 -3.296; H -2.739 1.628 -1.638; H -2.316 3.007 -2.658; H 0.431 3.626 -3.447; H 1.849 2.704 -2.923; H 0.758 2.040 -4.148; H 0.972 3.239 -0.115; H -0.393 4.128 -0.805; H -0.675 2.915 0.444; Al 0.759 -0.473 -2.450; C -2.483 -1.671 -3.862; Si -0.745 -1.111 -4.328; C -0.900 0.288 -5.594; C 0.045 -2.516 -5.318; H -2.460 -2.498 -3.150; H -3.061 -0.865 -3.408; H -3.018 -2.009 -4.754; H 0.079 0.558 -5.996; H -1.512 -0.063 -6.431; H -1.360 1.195 -5.204; H 0.073 -3.457 -4.768; H 1.066 -2.270 -5.618; H -0.538 -2.678 -6.230; C 3.788 -2.079 -3.675; Si 3.104 -0.359 -3.281; C 3.136 0.523 -4.954; C 4.343 0.522 -2.168; H 4.792 -1.968 -4.097; H 3.171 -2.579 -4.425; H 3.862 -2.739 -2.812; H 4.139 0.433 -5.382; H 2.435 0.070 -5.659; H 2.899 1.584 -4.878; H 5.313 0.590 -2.669; H 4.017 1.536 -1.929; H 4.489 -0.004 -1.224; C 2.817 -2.446 -0.044; Si 1.026 -2.387 -0.610; C -0.040 -3.085 0.782; C 0.825 -3.629 -2.016; H 2.991 -1.806 0.819; H 3.502 -2.135 -0.830; H 3.069 -3.472 0.239; H 0.333 -4.091 1.004; H -1.085 -3.169 0.481; H 0.009 -2.502 1.701; H -0.218 -3.716 -2.325; H 1.151 -4.604 -1.639; H 1.427 -3.394 -2.893"}}, {"species": "Al(SiMe3)3", "name": "tris(trimethylsilyl)aluminium", "formula": "C9H27AlSi3", "spin": "singlet", "starts_relaxed": {"by the learned potential": 32, "by DFT, until clearly higher": 2}, "in_PBE0-D3(BJ)": {"bonds_to_the_centre": [{"ligand": "SiMe3", "count": 3, "distances_Å": {"Al–Si": 2.473}, "bond_order": 0.93, "relaxed_force_constant_N_per_m": 120, "ligand's_intrinsic_charge_e": -0.05}], "angles_degrees": {"Si–Al–Si": [116, 120, 125]}, "centre's_charge_e": {"intrinsic": 0.16, "Bader": 1.82}, "dipole_moment_D": 0.13, "highest_filled_level_eV": -6.03, "orbital_gap_eV": 4.02, "zero_point_energy_kJ_per_mol": 876.9, "entropy_at_298_K_J_per_mol_K": 721, "strongest_harmonic_infrared_bands_[cm⁻¹,km/mol]": [[855, 829], [1264, 132], [3034, 127], [3115, 122], [3126, 77]], "atoms_Å": "Al 0.000 0.000 0.000; C -1.003 -1.982 -2.825; Si -1.073 -0.195 -2.220; C -2.895 0.282 -2.059; C -0.296 0.906 -3.539; H 0.026 -2.321 -2.963; H -1.519 -2.084 -3.785; H -1.483 -2.658 -2.114; H -3.408 -0.345 -1.327; H -3.013 1.323 -1.751; H -3.405 0.160 -3.020; H -0.336 1.958 -3.249; H 0.753 0.649 -3.703; H -0.820 0.798 -4.493; C -2.380 -2.229 1.534; Si -0.547 -1.785 1.621; C 0.440 -3.335 1.175; C -0.135 -1.330 3.405; H -2.613 -3.048 2.221; H -2.659 -2.546 0.527; H -3.012 -1.380 1.802; H 0.191 -4.153 1.857; H 0.220 -3.667 0.158; H 1.516 -3.160 1.245; H 0.928 -1.102 3.518; H -0.698 -0.453 3.732; H -0.375 -2.155 4.083; C 3.294 1.042 0.886; Si 1.575 1.791 0.646; C 1.708 3.159 -0.645; C 1.061 2.573 2.286; H 4.003 1.815 1.198; H 3.673 0.597 -0.037; H 3.286 0.265 1.654; H 2.430 3.919 -0.334; H 2.030 2.760 -1.610; H 0.746 3.653 -0.797; H 1.004 1.824 3.079; H 1.786 3.334 2.590; H 0.083 3.055 2.213"}}], "notes_on_the_results": {"remarks": ["The dimer is bridged by 2 SiMe3."]}, "run_times": ["search over shapes, conformers and spins, with the learned potential OrbMol-v2, 2 runs (40 to 80 atoms): 206 to 1,503 s each on 4 vCPUs (AMD EPYC).", "PBE0-D3(BJ) relaxations and vibrations, in the DFT code (80 atoms): 77 s on one H200.", "single points in four functionals, with PBE0's charges and bond orders, in the DFT code (80 atoms): 51 s on one H200.", "PBE0-D3(BJ) relaxations and vibrations, in the DFT code (40 atoms): 416 s on 16 vCPUs (AMD EPYC).", "single points in four functionals, with PBE0's charges and bond orders, in the DFT code (40 atoms): 256 s on 16 vCPUs (AMD EPYC)."]}